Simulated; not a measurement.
{"formula": "V4CrAl", "space_group": "P2/m", "property": "orbital make-up of the electronic states", "method": {"name": "r²SCAN, with Löwdin's projections of the states", "program": "our DFT code", "known_error": "In our tests on 61 crystals, our DFT code and VASP agreed within 0.05 eV on a centre and 1 point on a share nine times in ten, but another choice of orbitals often changes a share by 10 to 60% of itself, and typically moves a centre by 0.1 eV, or by 0.3 for an early metal's d and 0.7 for a metal's p."}, "notes": ["Our DFT code projects the states on free atoms' orbitals, made orthogonal by Löwdin's method, and our own script averages over energy, so counts and shares are approximate.", "A shell's centre is the mean energy of the middle 80% of its filled states, over all its element's atoms, and its marks are the means around their 10% and 90% points. Its count includes its share of the bonds, so a formally empty shell has one too.", "Energies are from the Fermi level, and states are counted down to −17 eV. A shell may have gaps between its marks, so its centre is a mean and needn't be a level. Weight in a distant band can pull a mark far out, and the centre too.", "Densities of states are of both spins, and are converged to about 5%, except beside narrow peaks and in dips. Those at the Fermi level are averaged over about 0.1 eV, so beside a steep edge they take in its tail.", "The rest of the states lies in shells that aren't named, such as most elements' outer s, or in no orbital, as between the atoms. Most metals' empty p shells aren't projected on, so their neighbours' counts and shares take in part of that weight.", "The remaining notes are on the crystal's structure and ground state.", "r²SCAN puts the magnetic metals Cr, Fe and Co too low in energy beside many of their compounds, so one that has been made can seem unstable, most of all where that element is among its competing phases.", "r²SCAN can give a metal moments that are too large, or that the real one lacks, and can choose the wrong order."], "values": {"filled_shells": {"V 3d": {"electrons_per_atom": 4.0, "centre_eV": -1.48, "lower_mark_eV": -3.2, "upper_mark_eV": -0.4}, "Cr 3d": {"electrons_per_atom": 5.1, "centre_eV": -1.9, "lower_mark_eV": -3.1, "upper_mark_eV": -0.6}, "Al 3p": {"electrons_per_atom": 2.6, "centre_eV": -3.22, "lower_mark_eV": -6.2, "upper_mark_eV": -0.9}}, "states_at_the_fermi_level_per_eV_per_atom": 0.79, "mean_states_per_eV_per_atom_in_ranges_from_the_fermi_level": {"−1.5 to 0 eV": 1.33, "−0.3 to 0 eV": 0.94, "0 to 0.3 eV": 0.79, "0 to 1.5 eV": 0.79}, "shares_at_the_fermi_level_percent": {"V 3d": 73, "Cr 3d": 10, "Al 3p": 4, "the rest": 12}, "states_at_the_fermi_level_per_eV_per_atom_of_its_element": {"V 3d": 0.86, "Cr 3d": 0.49, "Al 3p": 0.2}}, "structure": {"cell": {"a": 2.543, "b": 4.261, "c": 7.457, "beta": 90.31}, "sites": [["V", "2m", 0.3658, 0, 0.3232], ["V", "2n", 0.3269, 0.5, 0.8385], ["Cr", "1a", 0, 0, 0], ["Al", "1f", 0, 0.5, 0.5]], "relaxed_in": "r²SCAN", "starting_structure": "a calculated one from the Alexandria database"}, "ground_state": {"method": "r²SCAN", "program": "our DFT code", "energy_above_hull_meV_per_atom": 125, "magnetic_order": "antiferromagnetic"}, "notes_on_the_results": {"notes": ["Within 1.5 eV of the Fermi level the density of states, per eV and atom and averaged over about 0.1 eV, is highest (1.65) at −0.55 eV. Within 1.5 eV of the Fermi level it is lowest (0.56) at +0.80 eV."]}, "run_times": {"this_property": ["Our DFT code, r²SCAN single point with density of states (12 atoms, 405 k-points, 2,304-point k-mesh for the density of states, spin-polarised): 2.1 min on 16 vCPUs (Intel Xeon)."]}}